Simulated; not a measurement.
{"formula": "Fe2Rh3Ir5", "space_group": "C2/m", "property": "band gap", "method": {"name": "HSE06, without phonons or spin–orbit coupling", "program": "dft", "known_error": "In our tests HSE06 closed several narrow gaps, of up to 0.3 eV, and an optical one of 0.75 eV. A zero can also be false where the real crystal has a lower symmetry."}, "notes": ["The remaining notes are on the crystal's structure and ground state.", "r²SCAN puts the magnetic metals Cr, Fe and Co too low in energy beside many of their compounds, so one that has been made can seem unstable, most of all where that element is among its competing phases.", "r²SCAN can give a metal moments that are too large, or that the real one lacks, and can choose the wrong order."], "structure": {"cell": {"a": 8.447, "b": 3.816, "c": 8.525, "beta": 90.95}, "sites": [["Fe", "4i", 0.1931, 0, 0.6008], ["Rh", "2a", 0, 0, 0], ["Rh", "4i", 0.1053, 0, 0.304], ["Ir", "2d", 0, 0.5, 0.5], ["Ir", "4i", 0.2955, 0, 0.8951], ["Ir", "4i", 0.4046, 0, 0.1998]], "relaxed_in": "r²SCAN", "starting_structure": "a calculated one from the Alexandria database"}, "values": {"band_gap_eV": 0.0}, "ground_state": {"method": "r²SCAN", "program": "dft", "energy_above_hull_meV_per_atom": 30, "band_gap_eV": 0.0, "band_gap_with_spin_orbit_eV": 0.0, "magnetic_order": "antiferromagnetic"}, "run_times": {"this_property": ["HSE06 single point with band energies (20 atoms, 64 k-points, bands at 10 k-points, spin-polarised): 2.6 min on 32 vCPUs (AMD EPYC).", "HSE06 single point (20 atoms, 64 k-points, spin-polarised): 2.0 min on 32 vCPUs (AMD EPYC).", "Together these used 2.5 vCPU-hours."]}}